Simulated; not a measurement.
{"formula": "LiMg4Os2H13", "space_group": "P6_3/mmc", "property": "point defect", "of": {"defect": "Mg on Os's site"}, "method": {"name": "r²SCAN supercell at one k-point, searched from several starting structures in PBEsol, corrected for its size, and set against HSE06's band edges", "program": "VASP 6.6.1, with our DFT code for the band edges and the permittivity, and pydefect 0.10.1 for the correction"}, "notes": ["Charges from +2 to −2 were calculated, in a supercell of 160 atoms whose images lie 9.4 Å apart. There, at one mean-value k-point, away from Γ, VASP relaxed 17 defect structures with PBEsol, and then, with r²SCAN, the best at each charge that the defect held. A relaxation stops, often at its first step in the second functional, once it is predicted to gain under 4 meV more in the first or 8 meV in the second, and that gain is counted. One that runs out of steps may have up to 50 meV left. The size correction (after Kumagai and Oba) uses a static permittivity of 8.5 to 18.9 by axis.", "An electron that might trap itself beside it wasn't sought. This Mg has no valence electron left to give once the defect's charge is 0, so at +2 the further holes are on the host's atoms. Only the nearest neighbours are listed, so longer bonds may be left out. In such a compound of Os, HSE06's gap may be too wide as well as too narrow, and the levels' depths err with it. The edges' error also passes into the formation energies of charged states, and of those with a shallow or localised carrier.", "The remaining notes are on the crystal's structure and ground state.", "The gap in r²SCAN is typically 20 to 30% too narrow, by our tests.", "With spin–orbit coupling a gap in r²SCAN is usually too narrow, so it needn't be nearer the real one than the gap without."], "caution": "Some of these results are doubtful; see the notes after them.", "values": {"host_band_gap_eV": 4.59, "stable_charges": [2, 0], "transition_levels": [{"charges": "+2/0", "above_valence_band_eV": 2.5, "below_conduction_band_eV": 2.09}], "formation_energy_with_fermi_level_at_valence_band_top_eV": {"+2": -1.75, "+1": 1.56, "0": 3.25}, "formation_energy_with_fermi_level_in_mid_gap_eV": 2.84, "growth_for_these_energies": {"chemical_potentials_from_elements_at_0_K_eV": {"Mg": 0.0, "Os": -0.34}, "in_equilibrium_with": ["elemental Mg", "solid Li₄OsH₆ from the Materials Project", "solid Mg₂OsH₄ (structure by analogy)"]}}, "structure": {"cell": {"a": 4.696, "c": 18.359}, "sites": [["Li", "2c", "1/3", "2/3", 0.25], ["Mg", "4e", 0, 0, 0.1493], ["Mg", "4f", "1/3", "2/3", 0.5525], ["Os", "4f", "1/3", "2/3", 0.1046], ["H", "2b", 0, 0, 0.25], ["H", "12k", 0.1648, 0.3296, 0.0514], ["H", "12k", 0.4992, 0.9984, 0.1604]], "relaxed_in": "r²SCAN", "starting_structure": "a calculated one from the Materials Project"}, "ground_state": {"method": "r²SCAN", "program": "our DFT code", "energy_above_hull_meV_per_atom": 0, "magnetic_order": "none"}, "notes_on_the_results": {"notes": ["Aligned by the mean electrostatic potential, HSE06's valence-band top lies 0.60 eV below r²SCAN's, and its conduction-band bottom 0.28 eV above r²SCAN's, whose gap is 3.71 eV with the supercell's settings. These values leave out spin–orbit coupling, which narrows the ground state's gap by 0.13 eV. Unless it is said below, a deep level stays put while those edges move, so its depth changes by that edge's shift.", "The level (+2/0) takes more than one electron at once (negative U), and there the charge +1 lies 0.81 eV higher.", "At a charge of 0, it has 6 H at 1.78 to 1.85 Å, where Os had 6 H at 1.69 Å, and 4 H atoms have moved 0.7 to 0.8 Å off their sites. At a charge of +2, it has 5 H at 1.81 Å, where Os had 6 H at 1.69 Å (of which 1 H is now 2.54 Å away), and 2 H atoms have moved 1.5 to 1.8 Å off their sites.", "By these energies the crystal can't form from H₂ at 1000 K and 1 bar (−0.71 eV for H), so the growth that needs the least of that gas is taken, whether or not it is the best.", "With the Fermi level less than 0.88 eV above the valence-band top its energy is below zero, so it would form until it had pushed the Fermi level back."], "on_the_method": {"known_error": "This sort of defect wasn't checked systematically, but donors' levels deeper than 0.1 eV were 0.4 eV from measured ones on average, and anion vacancies' 0.6 eV; formation energies were 0.5 eV off for Schottky and Frenkel pairs, nearly all in halides, and a like calculation of neutral oxygen vacancies was 0.8 eV off."}}, "run_times": {"this_property": ["Our DFT code, HSE06 single point with band energies (40 atoms, 16 k-points, bands at 1 k-point): 35 s on 16 vCPUs (AMD EPYC).", "Our DFT code, r²SCAN single point with band energies (40 atoms, 72 k-points, bands at 4 k-points): 14 s on 4 vCPUs (AMD EPYC).", "Our DFT code, r²SCAN DFPT Γ-point phonons, permittivity and Born charges with their ground state (40 atoms, 50 k-points, further k-points of its own for the field's response): 68 s on 16 vCPUs (AMD EPYC).", "pydefect, finite-size charge corrections, 16 runs: 2 to 4 s each on 4 vCPUs (AMD EPYC), summing to 46 s.", "Its runs, timed or not, include those on the perfect crystal, and any on an element, but not those behind its hull of competing phases."]}}